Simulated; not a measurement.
{"formula": "Pb5Ga2Cl12", "space_group": "C2/m", "property": "relaxed structure and formation energy", "method": {"name": "r²SCAN+rVV10", "program": "dft"}, "notes": ["A learned potential took the relaxation's first steps, and DFT finished it. No distortion of lower symmetry was looked for, except any that an order of spins or orbitals brings, so the crystal may be unstable against one.", "The values with spin–orbit coupling rest on a further run, with no atom moved. All the others leave it out. In our tests on four compounds of Pb, formation energies lay 0.12 eV per atom below measured enthalpies on average without the coupling, and 0.03 below with it.", "The hull is built from a list of measured and predicted phases of these elements, in the same method. Most of those were relaxed by a learned potential and then loosely by DFT, which in a few left the potential's cell as it was.", "Without spin–orbit coupling, which lowers free atoms of Tl, Pb, Bi and Po, the cohesive energy is too high.", "A label such as Pb1 counts that element's sites, in the structure's order.", "The formation energy is relative to fcc Pb, α-Ga and Cl₂ molecules.", "Our list of phases has no other structure of this formula, so none was compared.", "Without spin–orbit coupling, the gap in r²SCAN+rVV10 of a compound of Pb, Bi or Po can be far wider than the real one, as it is in PbTe and Bi₂Te₃.", "With spin–orbit coupling a gap in r²SCAN+rVV10 is usually too narrow, so it needn't be nearer the real one than the gap without."], "values": {"formation_energy_eV_per_atom": -1.244, "energy_above_hull_meV_per_atom": 111, "cohesive_energy_eV_per_atom": 3.21, "band_gap_eV": 1.75, "gap_is_direct": false, "least_direct_gap_eV": 1.86, "density_g_per_cm3": 5.01, "volume_Å3_per_atom": 27.93, "magnetic_order": "none", "formation_energy_with_spin_orbit_eV_per_atom": -1.16, "band_gap_with_spin_orbit_eV": 1.37, "least_direct_gap_with_spin_orbit_eV": 1.47, "dimensions_of_bonding": 3, "is_polar": false, "nearest_neighbours_Å": {"Ga–Cl": 2.69, "Pb–Cl": 2.82}, "neighbours": {"Pb1": "6 Cl (2 at 2.84 and 4 at 3.01 Å) [PbCl₆ octahedron, angles 70 to 110°]", "Pb2": "7 Cl at 2.82 to 3.10 Å", "Pb3": "7 Cl (3 at 2.93, 2 at 2.99 and 2 at 3.08 Å)", "Ga": "6 Cl (2 at 2.69, 2 at 2.83 and 2 at 3.20 Å) and 1 Ga at 3.24 Å", "Cl1": "2 Ga at 2.69 Å and 1 Pb at 2.84 Å", "Cl2": "2 Pb at 2.82 and 2.93 Å and 2 Ga at 3.20 Å", "Cl3": "4 Pb at 2.94 to 3.10 Å", "Cl4": "1 Ga at 2.83 Å and 3 Pb (1 at 2.90, 1 at 2.93 and 1 at 3.08 Å)"}, "shortest_distances_of_other_pairs_Å": {"Pb–Ga": 3.94}, "lowest_mixture_of_other_formulas": [{"formula": "PbCl2", "space_group": "Pnma", "share_of_atoms": 0.789, "formation_energy_eV_per_atom": -1.464, "structure_is_from": "the Materials Project"}, {"formula": "GaCl2", "space_group": "C2/m", "share_of_atoms": 0.158, "formation_energy_eV_per_atom": -1.258, "structure_is_by_analogy": true}, {"formula": "Ga", "share_of_atoms": 0.053}], "energy_above_that_mixture_meV_per_atom": 111}, "structure": {"cell": {"a": 16.418, "b": 7.18, "c": 9.299, "beta": 104.49}, "sites": [["Pb", "2a", 0, 0, 0], ["Pb", "4i", 0.3174, 0, 0.1508], ["Pb", "4i", 0.3242, 0, 0.665], ["Ga", "4h", 0, 0.2742, 0.5], ["Cl", "4i", 0.0129, 0, 0.31], ["Cl", "4i", 0.4939, 0, 0.201], ["Cl", "8j", 0.1551, 0.2403, 0.0776], ["Cl", "8j", 0.1773, 0.2474, 0.6031]], "relaxed_in": "r²SCAN+rVV10", "before_relaxation": {"source": "a calculated one from the Alexandria database", "space_group": "C2/m", "cell": {"a": 16.628, "b": 7.429, "c": 9.55, "beta": 105.76}, "sites": [["Pb", "2a", 0, 0, 0], ["Pb", "4i", 0.3173, 0, 0.1518], ["Pb", "4i", 0.3204, 0, 0.6686], ["Ga", "4h", 0, 0.2626, 0.5], ["Cl", "4i", 0.0103, 0, 0.3008], ["Cl", "4i", 0.4955, 0, 0.2225], ["Cl", "8j", 0.1541, 0.2445, 0.0727], ["Cl", "8j", 0.1803, 0.2581, 0.6033]]}}, "notes_on_the_results": {"notes": ["Through its 6 Cl, Pb1 shares edges with 2 Pb, and corners with 8 Pb (Pb–Cl–Pb 118°) and 4 Ga. Through its 7 Cl, Pb2 shares edges with 7 Pb and 2 Ga, and corners with 3 Pb. Through its 7 Cl, Pb3 shares edges with 6 Pb and 2 Ga, and corners with 3 Pb and 2 Ga. Through its 6 Cl, Ga shares edges with 4 Pb and 2 Ga, and corners with 4 Pb.", "The GaCl₂ in the mixture lies 30 meV per atom below a measured form, which is in space group Pnna (COD 2107309).", "No moments survive from a start with parallel spins.", "The band gap is indirect, from the zone-boundary point k = (0, 0, 0.5) to Γ. The least direct gap lies at Γ. Here k is in the reciprocal axes of the conventional cell."], "on_the_method": {"known_error": "On compounds with a large volume per atom in our tests, it missed measured formation enthalpies by 0.06 eV per atom and volumes by 1.7% on average. Its competing phases and elements may have used any of our builds. Put on one zero, their energies agreed within 0.13 meV per atom in nine of ten, but about one magnetic run in fifty ended in another state."}}, "run_times": {"relaxation_and_ground_state": ["The learned potential PET-MAD, first guess at the structure, which DFT may not use (19 atoms): 7 s on 4 vCPUs (AMD EPYC).", "r²SCAN+rVV10 single point (19 atoms, 30 k-points, spin-polarised): 14 s on 16 vCPUs (Intel Xeon).", "r²SCAN+rVV10 single point (19 atoms, 15 k-points): 16 s on 4 vCPUs (Intel Xeon).", "r²SCAN+rVV10 relaxation, 2 runs (19 atoms): 20 s (30 k-points, 8 steps) and 30 s (100 k-points, 2 steps) on 16 vCPUs (Intel Xeon).", "r²SCAN+rVV10 single point with band energies, 2 runs (19 atoms, 30 k-points): 10 s (bands at 32 k-points) and 19 s (bands at 67 k-points) on 16 vCPUs (Intel Xeon).", "r²SCAN+rVV10+SOC single point with band energies, 2 runs (19 atoms, 15 k-points): 21 s (with a search for the band edges over many further k-points) and 28 s (bands at 11 k-points) on 16 vCPUs (Intel Xeon).", "Together these used 39 vCPU-minutes."]}}